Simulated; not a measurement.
{"formula": "Ba3CaSi2O8", "space_group": "P-3m1", "property": "relaxed structure and formation energy", "method": {"name": "r²SCAN", "program": "dft", "known_error": "On oxides and halides in our tests, it missed measured formation enthalpies by 0.07 eV per atom and volumes by 1% on average. Its competing phases and elements may have used one too. Put on one zero, their energies agreed within 0.13 meV per atom in nine of ten, but about one magnetic run in fifty ended in another state."}, "notes": ["A learned potential took the relaxation's first steps, and DFT finished it. No distortion of lower symmetry was looked for, except any that an order of spins or orbitals brings, so the crystal may be unstable against one.", "The hull is built from a list of measured and predicted phases of these elements, in the same method. Most of those were relaxed by a learned potential and then loosely by DFT, which in a few left the potential's cell as it was.", "A label such as Ba1 counts that element's sites, in the structure's order.", "The formation energy is relative to bcc Ba, fcc Ca, diamond Si and O₂ molecules.", "Our list of phases has no other structure of this formula, so none was compared.", "The gap in r²SCAN is typically 20 to 30% too narrow, by our tests."], "values": {"formation_energy_eV_per_atom": -3.288, "energy_above_hull_meV_per_atom": 0, "cohesive_energy_eV_per_atom": 6.16, "band_gap_eV": 5.48, "gap_is_direct": false, "least_direct_gap_eV": 5.55, "density_g_per_cm3": 4.95, "volume_Å3_per_atom": 15.26, "magnetic_order": "none", "dimensions_of_bonding": 3, "is_polar": false, "nearest_neighbours_Å": {"Si–O": 1.6, "Ca–O": 2.3, "Ba–O": 2.47}, "neighbours": {"Ba1": "12 O (6 at 2.90 and 6 at 3.34 Å)", "Ba2": "10 O (1 at 2.47, 6 at 2.90 and 3 at 3.09 Å)", "Ca": "6 O at 2.30 Å [CaO₆ octahedron, angles 86 to 94°]", "Si": "4 O (1 at 1.60 and 3 at 1.65 Å) [SiO₄ tetrahedron]", "O1": "1 Si at 1.60 Å and 4 Ba (1 at 2.47 and 3 at 3.34 Å)", "O2": "1 Si at 1.65 Å, 1 Ca at 2.30 Å and 4 Ba (3 at 2.90 and 1 at 3.09 Å)"}, "shortest_distances_of_other_pairs_Å": {"Ba–Si": 3.32, "Ba–Ca": 3.57, "Ca–Si": 3.92}, "lowest_mixture_of_other_formulas": [{"formula": "Ba2SiO4", "space_group": "Pnma", "share_of_atoms": 0.75, "formation_energy_eV_per_atom": -3.263, "structure_is_from": "the Materials Project"}, {"formula": "Ca2SiO4", "space_group": "Pnma", "share_of_atoms": 0.25, "formation_energy_eV_per_atom": -3.327, "structure_is_from": "the Materials Project"}], "energy_above_that_mixture_meV_per_atom": -9}, "structure": {"cell": {"a": 5.778, "c": 7.388}, "sites": [["Ba", "1a", 0, 0, 0], ["Ba", "2d", "1/3", "2/3", 0.3289], ["Ca", "1b", 0, 0, 0.5], ["Si", "2d", "1/3", "2/3", 0.7778], ["O", "2d", "1/3", "2/3", 0.9949], ["O", "6i", 0.1808, 0.8192, 0.6931]], "relaxed_in": "r²SCAN", "before_relaxation": {"source": "a calculated one, made by putting other elements into a structure from the Materials Project or the Crystallography Open Database and relaxing it with the learned potential PET-OMat", "space_group": "P-3m1", "cell": {"a": 5.842, "c": 7.495}, "sites": [["Ba", "1a", 0, 0, 0], ["Ba", "2d", "1/3", "2/3", 0.3259], ["Ca", "1b", 0, 0, 0.5], ["Si", "2d", "1/3", "2/3", 0.7764], ["O", "2d", "1/3", "2/3", 0.9924], ["O", "6i", 0.1807, 0.8193, 0.6925]]}}, "notes_on_the_results": {"notes": ["The relaxed crystal is itself among the listed phases, one from Alexandria.", "No moments survive from a start with parallel spins.", "The band gap is indirect, from K to Γ. The least direct gap lies at Γ."]}, "run_times": {"relaxation_and_ground_state": ["The learned potential PET-MAD, first guess at the structure, which DFT may not use (14 atoms): 10 s on 4 vCPUs (AMD EPYC).", "r²SCAN single point, 2 runs (14 atoms): 7 s (48 k-points, spin-polarised) and 10 s (240 k-points) on 4 vCPUs (AMD EPYC).", "r²SCAN relaxation (14 atoms, 48 k-points, 4 steps): 8 s on 4 vCPUs (AMD EPYC).", "r²SCAN single point with band energies, 4 runs (14 atoms, 48 k-points): from 5 s (bands at 8 k-points) to 9 s (bands at 39 k-points) on 4 vCPUs (AMD EPYC), summing to 25 s.", "Together these used 4.0 vCPU-minutes."]}}